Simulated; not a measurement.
{"formula": "BaAg2Sn2", "space_group": "I4/mmm", "property": "phonon-limited electrical resistivity", "method": {"name": "An attempt at harmonic phonons and their coupling to the electrons by linear response in r²SCAN, without spin–orbit coupling, and then at the Boltzmann equation, whose result our own script scales to the converged plasma energy", "program": "dft", "known_error": "In our tests, several metals that have been made had an imaginary phonon in PBEsol, and of the 48 that didn't, three had one in r²SCAN."}, "notes": ["The DFT code relaxed the crystal again in r²SCAN, where its volume is the same. Linear response gave its harmonic phonons and their coupling to the electrons, on a mesh that stands for a supercell 18 Å wide. The electrons' smearing of 0.4 eV, with which the phonons were calculated, can hide a weak charge-density wave. For the sums over the Fermi surface, the phonons and their coupling were interpolated onto a much denser mesh."], "caution": "Some of these results are doubtful; see the notes after them.", "structure": {"cell": {"a": 4.85, "c": 11.504}, "sites": [["Ba", "2a", 0, 0, 0], ["Ag", "4d", 0, 0.5, 0.25], ["Sn", "4e", 0, 0, 0.3746]], "relaxed_in": "r²SCAN", "starting_structure": "a measured one from the Crystallography Open Database"}, "values": {"resistivity_300K_microohm_cm": null}, "ground_state": {"method": "r²SCAN", "program": "dft", "energy_above_hull_meV_per_atom": 0, "magnetic_order": "none"}, "notes_on_the_results": {"notes": ["No value is given. Its phonons are real at the calculated wavevectors but come out imaginary between them, as they do in a crystal that is nearly unstable, or on a mesh that is too coarse. There were 3 runs, in which the phonons' mesh, the k-points and the Fermi surface's mesh stood for supercells of the following widths. At 12, 35 and 115 Å, some phonons came out imaginary between the calculated wavevectors. At 14, 41 and 110 Å, the same happened. At 18, 36 and 143 Å, some phonons came out imaginary between the calculated wavevectors, and λ was 0.42. No larger mesh was tried, by our limits on a calculation's memory and time.", "The run's numbers follow all the same. They may be far off.", "By the Boltzmann equation, phonons give a perfect crystal 17.7 μΩ cm at 300 K, as the inverse of its mean conductivity. It is 22.7 in the plane of a and b, and 12.2 along c.", "Carriers, in r²SCAN: a plasma energy of 5.16 eV, 0.35 states per eV per atom at the Fermi level, and a root mean square speed of 0.88 × 10⁶ m/s. The plasma energy is a root mean square over directions. It is 4.65 in the plane of a and b, and 6.04 along c.", "Scattering: λ = 0.42, and λ_tr = 0.40 with each collision counted by how much it turns the current. Half of λ_tr comes from phonons under 7.7 meV. The lifetime, by Drude's formula, is 10.4 fs.", "In μΩ cm, the resistivity is 1207 λ_tr over the square of the plasma energy in eV, times 0.99 for how fully 300 K excites the phonons, and times 0.99 for the rest: the current favours the states that scatter least, and the bands change within kT of the Fermi level. With only the temperature and the phonons' excitation changed, as in Ziman's formula, it rises by 0.342% per K at 300 K, and falls to 3.9 μΩ cm at 77 K, where that formula errs high. Half of the resistivity at 77 K comes from phonons under 5.8 meV.", "The mean free path, weighted by the current, is 9.88 nm. A square wire 8 nm wide along c, the best of three directions at right angles, would have 25.1 μΩ cm, if its walls scatter every electron diffusely. Wires in other directions may differ: in our two tests on cubic metals, they gave up to 7% more in NiAl, and about twice as much in ReO₃.", "By Drude's formula, the resistivity is scaled from the plasma energy on the Fermi surface's mesh to the converged one. The mean free path isn't scaled, and its change with the mesh isn't given. With an eighth of the points on the mesh for the Fermi surface, the resistivity comes out 1% higher, and the wire's differs by 8%. The full mesh's density of states is within 3% of the converged one. These numbers are from the run at 18, 36 and 143 Å. At q = (0.5, 0, 0.5) in the reciprocal axes of the cell that is given, where a distortion would double the primitive cell, the phonons are merely interpolated, so an instability there could be missed. The usual correction of the interpolated phonons, from the Fermi surface's mesh, couldn't be had, so they are interpolated plainly, which can put λ a fifth or more off.", "The remaining notes are on the crystal's structure and ground state.", "Learned potentials relaxed some other structures of this formula and put them higher, and DFT didn't calculate them, so one may still be lower."]}, "run_times": {"this_property": ["r²SCAN single point, 2 runs (5 atoms): 7 s (75 k-points) and 10 s (600 k-points) on 4 vCPUs.", "r²SCAN relaxation (5 atoms, 288 k-points, 3 steps): 12 s on 4 vCPUs (AMD EPYC).", "r²SCAN DFPT electron–phonon coupling with its ground state, Boltzmann resistivity and Eliashberg equations, stopped early after an imaginary phonon (5 atoms, 243 k-points, 9-point q-mesh): 26 min on 16 vCPUs (AMD EPYC).", "r²SCAN DFPT electron–phonon coupling with its ground state, Boltzmann resistivity and Eliashberg equations, stopped early after an imaginary phonon (5 atoms, 432 k-points, 16-point q-mesh): 42 min on 60 vCPUs (Intel Xeon).", "r²SCAN DFPT electron–phonon coupling with its ground state, Boltzmann resistivity and Eliashberg equations (5 atoms, 256 k-points, 32-point q-mesh, 16,384-point fine k- and q-mesh): 1.9 h on 60 vCPUs (Intel Xeon).", "Together these used 163 vCPU-hours."]}}